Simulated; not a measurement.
{"formula": "C4H4CuN2O4Re", "space_group": "P2_1/c", "property": "orbital make-up of the electronic states", "method": {"name": "r²SCAN+rVV10, with Löwdin's projections of the states", "program": "our DFT code", "known_error": "In our tests on 61 crystals, our DFT code and VASP agreed within 0.05 eV on a centre and 1 point on a share nine times in ten, but another choice of orbitals often changes a share by 10 to 60% of itself, and typically moves a centre by 0.1 eV, or by 0.3 for an early metal's d and 0.7 for a metal's p."}, "notes": ["Our DFT code projects the states on free atoms' orbitals, made orthogonal by Löwdin's method, and our own script averages over energy, so counts and shares are approximate.", "A shell's centre is the mean energy of the middle 80% of its filled states, over all its element's atoms, and its marks are the means around their 10% and 90% points. Its count includes its share of the bonds, so a formally empty shell has one too.", "What a shell has below the lowest energy that is counted, as in the 2s bands of N, O and F, is left out, so its count can be short.", "Energies are from the valence-band top, and states are counted down to −12 eV. A shell may have gaps between its marks, so its centre is a mean and needn't be a level. Weight in a distant band can pull a mark far out, and the centre too.", "The shares of the highest filled and the lowest empty state are means over any states that are degenerate with them. Those within 0.3 eV can differ, since a flatter band nearby can outweigh that state.", "The rest of the states lies in shells that aren't named, such as most elements' outer s, or in no orbital, as between the atoms. Most metals' empty p shells aren't projected on, so their neighbours' counts and shares take in part of that weight.", "These states are calculated without spin–orbit coupling, which would split Re 5d.", "The remaining notes are on the crystal's structure and ground state.", "r²SCAN binds monovalent Cu in oxides too weakly against divalent Cu and the metal, by about 0.1 eV for each Cu atom in our test against measurement. So it makes Cu₂O unstable against CuO and Cu, though the real one is stable.", "r²SCAN+rVV10 puts Cu's and Ag's filled d levels too high, so such a compound's gap is typically 0.6 to 1.1 eV too narrow, and can close."], "structure": {"cell": {"a": 7.785, "b": 11.88, "c": 9.836, "beta": 125.77}, "sites": [["Cu", "4e", 0.0074, 0.0333, 0.1681], ["Re", "4e", 0.0859, 0.2488, 0.4516], ["C", "4e", 0.3484, 0.5753, 0.9563], ["C", "4e", 0.351, 0.0302, 0.8411], ["C", "4e", 0.4379, 0.5555, 0.5826], ["C", "4e", 0.4467, 0.0922, 0.4051], ["O", "4e", 0.0063, 0.6215, 0.527], ["O", "4e", 0.0627, 0.6378, 0.0584], ["O", "4e", 0.065, 0.2475, 0.7666], ["O", "4e", 0.3483, 0.2295, 0.6157], ["N", "4e", 0.2872, 0.5251, 0.4237], ["N", "4e", 0.2921, 0.0172, 0.3597], ["H", "4e", 0.2256, 0.6356, 0.923], ["H", "4e", 0.2307, 0.0538, 0.7125], ["H", "4e", 0.3879, 0.6008, 0.6494], ["H", "4e", 0.4048, 0.1669, 0.3288]], "relaxed_in": "r²SCAN+rVV10", "starting_structure": "a measured one from the Crystallography Open Database"}, "values": {"filled_shells": {"Cu 3d": {"electrons_per_atom": 9.6, "centre_eV": -0.93, "lower_mark_eV": -3.0, "upper_mark_eV": -0.3}, "Re 5d": {"electrons_per_atom": 3.9, "centre_eV": -6.49, "lower_mark_eV": -7.2, "upper_mark_eV": -5.5}, "C 2p": {"electrons_per_atom": 2.4, "centre_eV": -6.22, "lower_mark_eV": -9.5, "upper_mark_eV": -2.7}, "O 2p": {"electrons_per_atom": 4.7, "centre_eV": -4.4, "lower_mark_eV": -6.8, "upper_mark_eV": -2.9}, "N 2p": {"electrons_per_atom": 3.2, "centre_eV": -6.01, "lower_mark_eV": -9.4, "upper_mark_eV": -3.1}, "H 1s": {"electrons_per_atom": 0.6, "centre_eV": -7.11, "lower_mark_eV": -9.5, "upper_mark_eV": -4.8}}, "shares_within_0.3_eV_of_the_valence_band_top_percent": {"Cu 3d": 68, "N 2p": 8, "O 2p": 7, "C 2p": 2, "Re 5d": 2, "H 1s": 1, "the rest": 12}, "shares_within_0.3_eV_of_the_conduction_band_bottom_percent": {"N 2p": 48, "C 2p": 37, "Cu 3d": 6, "Re 5d": 3, "O 2p": 2, "the rest": 5}, "shares_of_the_highest_filled_state_percent": {"Cu 3d": 65, "O 2p": 10, "N 2p": 9, "C 2p": 2, "Re 5d": 2, "H 1s": 1, "the rest": 12}, "shares_of_the_lowest_empty_state_percent": {"N 2p": 45, "C 2p": 34, "Cu 3d": 6, "Re 5d": 5, "O 2p": 3, "the rest": 6}}, "ground_state": {"method": "r²SCAN+rVV10", "program": "our DFT code", "energy_above_hull_meV_per_atom": 218, "magnetic_order": "none"}, "notes_on_the_results": {"notes": ["The remaining notes are on the crystal's structure and ground state.", "Its volume ends 6% smaller than in the measured structure from which it began. The calculation leaves out thermal and zero-point expansion."]}, "run_times": {"this_property": ["Our DFT code, r²SCAN+rVV10 single point with density of states (64 atoms, 48 k-points, 280-point k-mesh for the density of states): 3.3 min on 16 vCPUs (AMD EPYC)."]}}